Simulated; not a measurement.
{"formula": "CaAg2PuCl8", "space_group": "P2/m", "property": "refractive index and optical absorption", "method": {"name": "r²SCAN+rVV10 by independent particles, moved to HSE06's gap, without excitons, local fields, phonons or spin–orbit coupling", "program": "dft", "known_error": "We have no test on magnets, and in our tests on 54 other crystals with direct gaps over 1.2 eV, it missed the refractive index measured below the gap by 3% on average."}, "notes": ["Spin–orbit coupling, which is left out, splits a partly filled f shell, and may change the gap and this spectrum markedly.", "The onsets share the error of HSE06's gap. We have no test on such magnets, and in our tests on four magnetic dioxides of actinides HSE06 missed the measured gap by 0.3 eV on average.", "The remaining notes are on the crystal's structure and ground state.", "A partly filled 5f shell has several states in r²SCAN, and a calculation can end in one that is up to 0.1 eV per atom above the lowest, with another gap and another ranking of the magnetic orders.", "r²SCAN puts the filled 5f levels of plutonium too high and the empty ones too low, so the real gap may be much wider than r²SCAN's, as it was by 1.5 to 2 eV in our tests of three dioxides.", "With spin–orbit coupling a gap in r²SCAN+rVV10 is usually too narrow, so it needn't be nearer the real one than the gap without.", "r²SCAN+rVV10 can choose the wrong magnetic order, or give one to a crystal that really has none."], "caution": "Some of these results are doubtful; see the notes after them.", "values": {"refractive_index_at_long_wavelengths": 2.25, "electronic_permittivity": 5.07, "refractive_index_at_589_nm": 1.96, "refractive_index_at_589_nm_by_polarisation": {"at 41° from c": 1.1, "along b": 1.94, "at 38° from a": 2.58}, "birefringence_at_long_wavelengths": 0.497, "birefringence_at_589_nm": 1.487, "abbe_number": null, "onset_of_direct_absorption_at_1_per_μm_eV": 1.16, "onset_above_band_gap_eV": 0.01, "onset_of_direct_absorption_at_10_per_μm_eV": 1.25, "direct_absorption_at_589_nm_per_μm": 7.8, "efficiency_of_an_ideal_solar_cell_0.5_μm_thick_by_direct_absorption_percent": 33.0}, "structure": {"cell": {"a": 6.081, "b": 8.136, "c": 6.377, "beta": 92.54}, "sites": [["Ag", "2i", 0, 0.2421, 0], ["Ca", "1g", 0.5, 0, 0.5], ["Pu", "1h", 0.5, 0.5, 0.5], ["Cl", "2m", 0.2385, 0, 0.1576], ["Cl", "2n", 0.2366, 0.5, 0.1645], ["Cl", "4o", 0.2658, 0.2609, 0.6552]], "relaxed_in": "r²SCAN+rVV10", "starting_structure": "a calculated one from the Alexandria database"}, "ground_state": {"method": "r²SCAN+rVV10", "program": "dft", "energy_above_hull_meV_per_atom": 32, "magnetic_order": "antiferromagnetic", "kind_of_order_is_decided_in_this_method": false}, "notes_on_the_results": {"notes": ["Every transition is moved up by 0.73 eV, which makes the least direct gap 1.16 eV, as in HSE06. That is also its band gap.", "The transition across r²SCAN+rVV10's least direct gap is weak: its Kane energy 2|p|²/m is 0.02 eV, as a mean over polarisations. No transition at that point up to 3.0 eV higher has a mean Kane energy of 1 eV. But absorption is strong just above that gap, so the transition across the least direct gap doesn't describe the edge.", "Some polarisation reaches 1 per μm at 1.16 eV, and at 1.75 eV all of them do, a spread of 0.59 eV. The first polarisation lies along b and the last perpendicular to the ab plane, 90° apart.", "Up to 8 eV, the mean ε₂, smoothed by 0.1 eV, has 5 peaks, of which the lowest in energy and the most prominent are 5.7 at 1.4 eV, 2.2 at 2.2 eV, 1.1 at 3.4 eV and 2.2 at 5.8 eV.", "Light of 589 nm lies above the direct gap, so the index there is the real part of a complex one, which we haven't tested and which can change fast with the wavelength. The mean index doesn't rise from 656 nm to 486, where it is 1.89 and 1.66, so it has no Abbe number.", "Sunlight (AM1.5G) offers 42.2 mA/cm² above the band gap of 1.16 eV, of which a film 500 nm thick on a mirror, with no reflection at its front, absorbs 41.6. With only the radiative loss of a perfect absorber with that gap, a film's efficiency would be 33.0%. That is as uncertain as the absorption near the edge.", "The shift exceeds the gap that it corrects, so the strength of the absorption near the edge is uncertain. Where that absorption is strong, the index is uncertain too, even at long wavelengths. In a magnet one shift for all transitions is crude, and those within an ion's own shell, which colour many such crystals, are missing. With Pu, spin–orbit coupling could lower the edge by anything from almost nothing to about 1.2 eV, and no value from this spectrum is corrected for that. If p, d or f levels of Pu form a band edge, spin–orbit coupling mixes them, which can brighten a weak or forbidden transition, though not one that parity forbids, and can shrink the spread between polarisations. r²SCAN+rVV10 misplaces the f levels of Pu, so the transitions from or to them are unreliable.", "The remaining notes are on the crystal's structure and ground state.", "The ground state's moments on plutonium are the spins alone, without the orbital moments that spin–orbit coupling brings. The real moments on plutonium, and their order, may be quite different, or they may vanish.", "The magnetic order is undecided, since the lowest states are too close to rank with confidence.", "The gap depends on the order: in r²SCAN+rVV10 and on the same k-points, another state, with a net moment of 4.0 μB per formula unit, has a gap that is 0.10 eV narrower."]}, "run_times": {"this_property": ["HSE06 single point with band energies (24 atoms, 12 k-points, bands at 8 k-points, spin-polarised): 26 min on 16 vCPUs (Intel Xeon).", "HSE06 single point with band energies (24 atoms, 12 k-points, bands at 8 k-points, spin-polarised): 12 min on 32 vCPUs (Intel Xeon).", "PBEsol+U single point, 2 runs (24 atoms, 5 k-points, spin-polarised): 32 to 34 s each on 4 vCPUs (Intel Xeon).", "PBEsol+U search for the lowest filling of the orbitals (24 atoms, 5 k-points, spin-polarised, light settings): 3.4 min on 4 vCPUs (Intel Xeon).", "r²SCAN+rVV10 single point with independent-particle optics, 2 runs (24 atoms, 63 k-points, spin-polarised): 60 s (1 k-point for the optics, 65 empty bands) and 41 min (148 empty bands, k·p interpolation between the k-points) on 16 vCPUs.", "Together these used 25 vCPU-hours."]}}